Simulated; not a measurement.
{"material": "KTaO₃/SrTiO₃ on KTaO₃(001)", "family": "junctions of perovskite oxides", "design": {"substrate": "KTaO3", "face": "001", "first": "KTaO3", "second": "SrTiO3"}, "junction": "KTaO₃/SrTiO₃ on KTaO₃(001)", "structure": "perovskite", "substrate": "KTaO₃", "face": "(001)", "method": {"program": "dft", "version": "0.2.0 for most permittivities and relaxations of superlattices", "settings": "PAW at 520 eV. Each layer is relaxed in r²SCAN as a strained bulk crystal. Its band edges are those of a dielectric-dependent hybrid, which is PBE0 with its share of exact exchange set once to the inverse of the layer's electronic permittivity in r²SCAN. r²SCAN adds the shifts from a finer k-mesh and from spin–orbit coupling. The potentials at the atoms of an r²SCAN superlattice line up the two layers, whose middles are held while the interfaces relax, and the barriers are the mean of its two interfaces'."}, "check_against_measurements": {"summary": "The barrier for holes was compared with five measured junctions (Schafranek et al., 2011; Treske et al., 2015; Baniecki et al., 2017; Kim et al., 2019; Hoffmann et al., 2026), which are too few for a verdict. Two of the five are photoemission values that their authors think 0.3 and 0.4 eV too small, and two more junctions were left out since laboratories disagree. Its mean error was 0.58 eV in a value, more than the measured values' mean size of 0.34 eV, and 0.43 eV in a change between two junctions, which beats predicting no change (0.73 eV) only through one of the five. Two barriers calculated as 1.1 eV were measured as 0.16 and 0.30 eV, and one calculated as −0.54 eV as 0.15 eV. HSE06, which hadn't been chosen beforehand, did better on the same five, with 0.37 eV in a value and 0.16 eV in a change. The barrier for electrons did worse than predicting no change, with a mean error of 1.2 eV on six junctions, whose values were derived from valence offsets and gaps, or from tunnelling fits that their authors call underestimates (Kim et al., 2017 and 2019; Cho et al., 2021). Alloys and the gaps are unchecked.", "properties": {"barrier for holes": {"bar": "missed, with too few cases, an error in a change of 0.43 eV, against a bar of 0.35 and 0.73 for predicting no change, and an error in a value of 0.58 eV, against a bar of 0.17", "least_change_taken_as_resolved": "0.75 eV"}}, "failed": {"barrier for electrons": "an error in a change of 0.83 eV, against a bar of 0.13 and 0.27 for predicting no change"}}, "warnings": "An alloy is one small ordered cell, the interfaces are undoped, and the atoms don't vibrate. Whether a layer could be grown, or would relax its strain, separate or take another structure, is untested. Each bulk layer keeps a centre of inversion, so a ferroelectric is calculated unpolarised. The superlattice's free planes can polarise. In five junctions with a titanate, barring their moves in the plane changed the r²SCAN line-up by up to 0.05 eV. Relaxed in the DFT code's r²SCAN, eleven alloys' lattice constants lay from 0.1% below to 0.8% above the interpolated ones, so an alloy's strains can be out by that much. Two B cations in equal amounts are in rock-salt order, whose gap may be far from a random alloy's. The layers share an AO plane at one interface and a BO₂ plane at the other, and the barriers are the mean of the two. Those planes leave no charge even where the cations' valences differ, so any electron gas is left out.", "definitions": "The barrier for electrons is the second layer's conduction edge less the first's, and that for holes is the first's valence edge less the second's. Of the four methods, the last is the result, and the only one that the check against measurements speaks of. The substrate only sets the lattice in the plane. Strain is positive under tension, against a lattice that in an alloy is interpolated linearly between calculated ones.", "barriers_from_the_first_layer_into_the_second_eV": {"r²SCAN": {"electrons": -0.158, "holes": -0.242}, "HSE06": {"electrons": -0.021, "holes": -0.249}, "dielectric-dependent hybrid": {"electrons": -0.145, "holes": -0.401}, "that hybrid with spin–orbit coupling": {"electrons": -0.002, "holes": -0.402}}, "calculated_alignment": "between straddling and staggered, as one barrier is under 0.1 eV", "layers": [{"material": "KTaO₃", "is_an_ordered_model_of_an_alloy": false, "strains_along_the_cell_vectors_in_the_plane_percent": [0.0, 0.0], "principal_strains_in_the_plane_percent": [0.0, 0.0], "strain_along_the_growth_percent": -0.0, "mean_bonds_A": {"Ta–O": 1.995}, "mean_B_O_B_angles_degrees": {"in the plane": 180.0, "across the plane": 180.0}, "electronic_permittivity_r2scan": 4.91, "share_of_exact_exchange": 0.204, "orbitals_of_the_edges_r2scan": {"valence": {"O 2p": 1.0}, "conduction": {"Ta 5d": 1.0}}, "gap_eV": {"r²SCAN": 2.626, "HSE06": 3.579, "dielectric-dependent hybrid": 3.922, "that hybrid with spin–orbit coupling": 3.775}, "structure_before_relaxing_A": {"symbols": ["O", "O", "O", "O", "O", "O", "O", "O", "O", "O", "O", "O", "Ta", "Ta", "Ta", "Ta", "K", "K", "K", "K"], "cell": [[5.643, 0.0, 0.0], [0.0, 5.643, 0.0], [0.0, 0.0, 7.98]], "positions": [[1.269675, 1.551825, -0.19951], [4.091175, 1.269675, 0.19951], [1.551825, 4.373325, -0.19951], [4.373325, 4.091175, 0.19951], [0.282136, 0.0, 1.995], [2.539364, 2.8215, 1.995], [1.269675, 1.551825, 4.18951], [4.091175, 1.269675, 3.79049], [1.551825, 4.373325, 4.18951], [4.373325, 4.091175, 3.79049], [-0.282136, 0.0, 5.985], [3.103636, 2.8215, 5.985], [0.0, 0.0, 0.0], [2.8215, 2.8215, 0.0], [0.0, 0.0, 3.99], [2.8215, 2.8215, 3.99], [2.8215, 0.0, 1.995], [0.0, 2.8215, 1.995], [2.8215, 0.0, 5.985], [0.0, 2.8215, 5.985]]}, "structure_after_relaxing_A": {"symbols": ["O", "O", "O", "O", "O", "O", "O", "O", "O", "O", "O", "O", "Ta", "Ta", "Ta", "Ta", "K", "K", "K", "K"], "cell": [[5.643, 0.0, 0.0], [0.0, 5.643, 0.0], [0.0, 0.0, 7.979833]], "positions": [[1.410542, 1.410984, 7.979311], [4.232042, 1.410516, 0.000522], [1.410958, 4.232484, 7.979311], [4.232458, 4.232016, 0.000522], [0.000791, -5.2e-05, 1.994958], [2.820709, 2.821448, 1.994958], [1.410542, 1.410984, 3.990439], [4.232042, 1.410516, 3.989395], [1.410958, 4.232484, 3.990439], [4.232458, 4.232016, 3.989395], [5.642209, 5.2e-05, 5.984875], [2.822291, 2.821552, 5.984875], [0.0, -0.0, 0.0], [2.8215, 2.8215, 0.0], [0.0, -0.0, 3.989917], [2.8215, 2.8215, 3.989917], [2.821659, -0.000217, 1.994958], [-0.000159, 2.821283, 1.994958], [2.821341, 0.000217, 5.984875], [0.000159, 2.821717, 5.984875]]}}, {"material": "SrTiO₃", "is_an_ordered_model_of_an_alloy": false, "strains_along_the_cell_vectors_in_the_plane_percent": [2.15, 2.15], "principal_strains_in_the_plane_percent": [2.15, 2.15], "strain_along_the_growth_percent": -1.34, "mean_bonds_A": {"Ti–O": 1.976}, "mean_B_O_B_angles_degrees": {"in the plane": 174.3, "across the plane": 171.3}, "electronic_permittivity_r2scan": 5.69, "share_of_exact_exchange": 0.176, "orbitals_of_the_edges_r2scan": {"valence": {"O 2p": 0.998}, "conduction": {"O 2p": 0.008, "Ti 3d": 0.992}}, "gap_eV": {"r²SCAN": 2.226, "HSE06": 3.309, "dielectric-dependent hybrid": 3.376, "that hybrid with spin–orbit coupling": 3.371}, "structure_before_relaxing_A": {"symbols": ["O", "O", "O", "O", "O", "O", "O", "O", "O", "O", "O", "O", "Ti", "Ti", "Ti", "Ti", "Sr", "Sr", "Sr", "Sr"], "cell": [[5.643, 0.0, 0.0], [0.0, 5.643, 0.0], [0.0, 0.0, 7.712735]], "positions": [[1.269675, 1.551825, -0.192821], [4.091175, 1.269675, 0.192821], [1.551825, 4.373325, -0.192821], [4.373325, 4.091175, 0.192821], [0.282146, 0.0, 1.928184], [2.539354, 2.8215, 1.928184], [1.269675, 1.551825, 4.049189], [4.091175, 1.269675, 3.663546], [1.551825, 4.373325, 4.049189], [4.373325, 4.091175, 3.663546], [-0.282146, 0.0, 5.784551], [3.103646, 2.8215, 5.784551], [0.0, 0.0, 0.0], [2.8215, 2.8215, 0.0], [0.0, 0.0, 3.856367], [2.8215, 2.8215, 3.856367], [2.8215, 0.0, 1.928184], [0.0, 2.8215, 1.928184], [2.8215, 0.0, 5.784551], [0.0, 2.8215, 5.784551]]}, "structure_after_relaxing_A": {"symbols": ["O", "O", "O", "O", "O", "O", "O", "O", "O", "O", "O", "O", "Ti", "Ti", "Ti", "Ti", "Sr", "Sr", "Sr", "Sr"], "cell": [[5.643, 0.0, 0.0], [0.0, 5.643, 0.0], [0.0, 0.0, 7.70737]], "positions": [[1.410666, 1.41084, 7.608095], [4.232166, 1.41066, 0.099275], [1.410834, 4.23234, 7.608095], [4.232334, 4.23216, 0.099275], [0.146539, 3e-05, 1.926843], [2.674961, 2.82153, 1.926843], [1.410666, 1.41084, 3.95296], [4.232166, 1.41066, 3.75441], [1.410834, 4.23234, 3.95296], [4.232334, 4.23216, 3.75441], [5.496461, -3e-05, 5.780528], [2.968039, 2.82147, 5.780528], [0.0, 0.0, 0.0], [2.8215, 2.8215, 0.0], [0.0, -0.0, 3.853685], [2.8215, 2.8215, 3.853685], [2.817383, -4.8e-05, 1.926843], [0.004117, 2.821452, 1.926843], [2.825617, 4.8e-05, 5.780528], [-0.004117, 2.821548, 5.780528]]}}], "superlattice": {"thicknesses_A": {"KTaO₃": 21.9, "SrTiO₃": 25.0}, "atoms_held": [1, 3, 6, 8, 11, 14, 17, 20, 23, 26, 29, 31, 34, 36, 39, 42, 45, 48, 51, 53, 56, 59, 63, 66, 70, 73, 76, 79, 82, 85, 89, 92, 95, 98, 102, 105, 108, 111, 115, 118], "structure_before_relaxing_A": {"symbols": ["O", "O", "O", "O", "O", "O", "O", "O", "O", "O", "O", "O", "O", "O", "O", "O", "O", "O", "O", "O", "O", "O", "O", "O", "O", "O", "O", "O", "O", "O", "O", "O", "O", "Ta", "Ta", "Ta", "Ta", "Ta", "Ta", "Ta", "Ta", "Ta", "Ta", "Ta", "K", "K", "K", "K", "K", "K", "K", "K", "K", "K", "K", "O", "O", "O", "O", "O", "O", "O", "O", "O", "O", "O", "O", "O", "O", "O", "O", "O", "O", "O", "O", "O", "O", "O", "O", "O", "O", "O", "O", "O", "O", "O", "O", "O", "O", "O", "O", "O", "O", "O", "Ti", "Ti", "Ti", "Ti", "Ti", "Ti", "Ti", "Ti", "Ti", "Ti", "Ti", "Ti", "Ti", "Sr", "Sr", "Sr", "Sr", "Sr", "Sr", "Sr", "Sr", "Sr", "Sr", "Sr", "Sr", "Sr"], "cell": [[5.643, 0.0, 0.0], [0.0, 5.643, 0.0], [0.0, 0.0, 46.993493]], "positions": [[1.410542, 1.410984, 46.992971], [1.410542, 1.410984, 7.979311], [1.410542, 1.410984, 15.959144], [4.232042, 1.410516, 7.980355], [4.232042, 1.410516, 15.960188], [1.410958, 4.232484, 46.992971], [1.410958, 4.232484, 7.979311], [1.410958, 4.232484, 15.959144], [4.232458, 4.232016, 7.980355], [4.232458, 4.232016, 15.960188], [0.000791, 5.642948, 1.994958], [0.000791, 5.642948, 9.974791], [0.000791, 5.642948, 17.954624], [2.820709, 2.821448, 1.994958], [2.820709, 2.821448, 9.974791], [2.820709, 2.821448, 17.954624], [1.410542, 1.410984, 3.990439], [1.410542, 1.410984, 11.970272], [1.410542, 1.410984, 19.950105], [4.232042, 1.410516, 3.989395], [4.232042, 1.410516, 11.969228], [4.232042, 1.410516, 19.949061], [1.410958, 4.232484, 3.990439], [1.410958, 4.232484, 11.970272], [1.410958, 4.232484, 19.950105], [4.232458, 4.232016, 3.989395], [4.232458, 4.232016, 11.969228], [4.232458, 4.232016, 19.949061], [5.642209, 5.2e-05, 5.984875], [5.642209, 5.2e-05, 13.964708], [2.822291, 2.821552, 5.984875], [2.822291, 2.821552, 13.964708], [2.822291, 2.821552, 21.944541], [-0.0, -0.0, -0.0], [-0.0, -0.0, 7.979833], [-0.0, -0.0, 15.959666], [2.8215, 2.8215, 7.979833], [2.8215, 2.8215, 15.959666], [-0.0, -0.0, 3.989917], [-0.0, -0.0, 11.96975], [-0.0, -0.0, 19.949583], [2.8215, 2.8215, 3.989917], [2.8215, 2.8215, 11.96975], [2.8215, 2.8215, 19.949583], [2.821659, 5.642783, 1.994958], [2.821659, 5.642783, 9.974791], [2.821659, 5.642783, 17.954624], [5.642841, 2.821283, 1.994958], [5.642841, 2.821283, 9.974791], [5.642841, 2.821283, 17.954624], [2.821341, 0.000217, 5.984875], [2.821341, 0.000217, 13.964708], [0.000159, 2.821717, 5.984875], [0.000159, 2.821717, 13.964708], [0.000159, 2.821717, 21.944541], [1.410666, 1.41084, 23.772108], [1.410666, 1.41084, 31.479478], [1.410666, 1.41084, 39.186848], [4.232166, 1.41066, 23.970658], [4.232166, 1.41066, 31.678028], [4.232166, 1.41066, 39.385398], [4.232166, 1.41066, 0.099275], [1.410834, 4.23234, 23.772108], [1.410834, 4.23234, 31.479478], [1.410834, 4.23234, 39.186848], [4.232334, 4.23216, 23.970658], [4.232334, 4.23216, 31.678028], [4.232334, 4.23216, 39.385398], [4.232334, 4.23216, 0.099275], [0.146539, 3e-05, 25.798226], [0.146539, 3e-05, 33.505596], [0.146539, 3e-05, 41.212966], [2.674961, 2.82153, 25.798226], [2.674961, 2.82153, 33.505596], [2.674961, 2.82153, 41.212966], [1.410666, 1.41084, 27.824343], [1.410666, 1.41084, 35.531713], [1.410666, 1.41084, 43.239083], [4.232166, 1.41066, 27.625793], [4.232166, 1.41066, 35.333163], [4.232166, 1.41066, 43.040533], [1.410834, 4.23234, 27.824343], [1.410834, 4.23234, 35.531713], [1.410834, 4.23234, 43.239083], [4.232334, 4.23216, 27.625793], [4.232334, 4.23216, 35.333163], [4.232334, 4.23216, 43.040533], [5.496461, 5.64297, 21.944541], [5.496461, 5.64297, 29.651911], [5.496461, 5.64297, 37.359281], [5.496461, 5.64297, 45.066651], [2.968039, 2.82147, 29.651911], [2.968039, 2.82147, 37.359281], [2.968039, 2.82147, 45.066651], [-0.0, -0.0, 23.871383], [-0.0, -0.0, 31.578753], [-0.0, -0.0, 39.286123], [2.8215, 2.8215, 23.871383], [2.8215, 2.8215, 31.578753], [2.8215, 2.8215, 39.286123], [2.8215, 2.8215, -0.0], [-0.0, -0.0, 27.725068], [-0.0, -0.0, 35.432438], [-0.0, -0.0, 43.139808], [2.8215, 2.8215, 27.725068], [2.8215, 2.8215, 35.432438], [2.8215, 2.8215, 43.139808], [2.817383, 5.642952, 25.798226], [2.817383, 5.642952, 33.505596], [2.817383, 5.642952, 41.212966], [0.004117, 2.821452, 25.798226], [0.004117, 2.821452, 33.505596], [0.004117, 2.821452, 41.212966], [2.825617, 4.8e-05, 21.944541], [2.825617, 4.8e-05, 29.651911], [2.825617, 4.8e-05, 37.359281], [2.825617, 4.8e-05, 45.066651], [5.638883, 2.821548, 29.651911], [5.638883, 2.821548, 37.359281], [5.638883, 2.821548, 45.066651]]}, "structure_after_relaxing_A": {"symbols": ["O", "O", "O", "O", "O", "O", "O", "O", "O", "O", "O", "O", "O", "O", "O", "O", "O", "O", "O", "O", "O", "O", "O", "O", "O", "O", "O", "O", "O", "O", "O", "O", "O", "Ta", "Ta", "Ta", "Ta", "Ta", "Ta", "Ta", "Ta", "Ta", "Ta", "Ta", "K", "K", "K", "K", "K", "K", "K", "K", "K", "K", "K", "O", "O", "O", "O", "O", "O", "O", "O", "O", "O", "O", "O", "O", "O", "O", "O", "O", "O", "O", "O", "O", "O", "O", "O", "O", "O", "O", "O", "O", "O", "O", "O", "O", "O", "O", "O", "O", "O", "O", "Ti", "Ti", "Ti", "Ti", "Ti", "Ti", "Ti", "Ti", "Ti", "Ti", "Ti", "Ti", "Ti", "Sr", "Sr", "Sr", "Sr", "Sr", "Sr", "Sr", "Sr", "Sr", "Sr", "Sr", "Sr", "Sr"], "cell": [[5.643, 0.0, 0.0], [0.0, 5.643, 0.0], [0.0, 0.0, 46.993493]], "positions": [[1.385346, 1.408094, 46.897423], [1.410542, 1.410984, 7.979311], [1.410494, 1.411043, 15.954305], [4.232042, 1.410516, 7.980355], [4.233005, 1.411251, 15.961907], [1.385762, 4.235374, 46.897423], [1.410958, 4.232484, 7.979311], [1.41091, 4.232425, 15.954305], [4.232458, 4.232016, 7.980355], [4.233421, 4.231281, 15.961907], [0.014637, 5.642948, 2.009329], [0.000791, 5.642948, 9.974791], [0.010873, 5.642948, 17.949565], [2.802476, 2.821448, 1.996862], [2.820709, 2.821448, 9.974791], [2.807403, 2.821448, 17.949085], [1.411538, 1.408017, 3.998958], [1.410542, 1.410984, 11.970272], [1.431061, 1.390648, 19.987424], [4.237459, 1.409195, 3.987609], [4.232042, 1.410516, 11.969228], [4.21508, 1.393472, 19.94432], [1.411954, 4.235451, 3.998958], [1.410958, 4.232484, 11.970272], [1.431477, 4.25282, 19.987424], [4.237875, 4.233337, 3.987609], [4.232458, 4.232016, 11.969228], [4.215496, 4.24906, 19.94432], [5.640709, 5.2e-05, 5.990166], [5.642209, 5.2e-05, 13.964708], [2.825116, 2.821552, 5.987784], [2.822291, 2.821552, 13.964708], [2.853131, 2.821552, 21.899028], [0.044692, 0.0, 0.05594], [0.0, 0.0, 7.979833], [0.004668, 0.0, 15.956755], [2.8215, 2.8215, 7.979833], [2.824355, 2.8215, 15.957298], [0.006318, 0.0, 4.016921], [0.0, 0.0, 11.96975], [0.029266, 0.0, 19.954423], [2.826269, 2.8215, 3.96998], [2.8215, 2.8215, 11.96975], [2.853536, 2.8215, 19.954814], [2.835064, 5.642783, 1.990569], [2.821659, 5.642783, 9.974791], [2.828956, 5.642783, 17.935652], [5.663411, 2.821283, 1.988584], [5.642841, 2.821283, 9.974791], [5.650592, 2.821283, 17.948133], [2.82338, 0.000217, 5.987028], [2.821341, 0.000217, 13.964708], [0.001108, 2.821717, 5.986935], [0.000159, 2.821717, 13.964708], [0.037096, 2.821717, 21.991775], [1.41033, 1.366427, 23.847798], [1.410666, 1.41084, 31.479478], [1.371201, 1.399746, 39.188623], [4.177867, 1.408931, 23.955629], [4.232166, 1.41066, 31.678028], [4.195829, 1.419353, 39.385119], [4.206796, 1.414777, -0.015013], [1.410498, 4.276753, 23.847798], [1.410834, 4.23234, 31.479478], [1.371369, 4.243434, 39.188623], [4.178035, 4.233889, 23.955629], [4.232334, 4.23216, 31.678028], [4.195997, 4.223467, 39.385119], [4.206964, 4.228043, -0.015013], [0.107798, 3e-05, 25.805292], [0.146539, 3e-05, 33.505596], [0.13459, 3e-05, 41.211013], [2.711098, 2.82153, 25.804514], [2.674961, 2.82153, 33.505596], [2.680316, 2.82153, 41.212344], [1.452326, 1.423222, 27.821075], [1.410666, 1.41084, 35.531713], [1.439888, 1.418834, 43.219731], [4.27372, 1.401312, 27.645535], [4.232166, 1.41066, 35.333163], [4.265168, 1.399593, 43.055171], [1.452494, 4.219958, 27.821075], [1.410834, 4.23234, 35.531713], [1.440056, 4.224346, 43.219731], [4.273888, 4.241508, 27.645535], [4.232334, 4.23216, 35.333163], [4.265336, 4.243227, 43.055171], [5.563559, 5.64297, 21.896088], [5.526423, 5.64297, 29.658528], [5.496461, 5.64297, 37.359281], [5.543949, 5.64297, 45.056991], [2.984789, 2.82147, 29.657678], [2.968039, 2.82147, 37.359281], [2.918593, 2.82147, 45.074317], [0.150835, 0.0, 23.888721], [0.0, 0.0, 31.578753], [0.093844, 0.0, 39.269143], [2.948683, 2.8215, 23.900932], [2.8215, 2.8215, 31.578753], [2.919794, 2.8215, 39.301791], [2.905267, 2.8215, 0.056951], [-0.110096, 0.0, 27.724666], [0.0, 0.0, 35.432438], [-0.098407, 0.0, 43.108586], [2.719764, 2.8215, 27.740791], [2.8215, 2.8215, 35.432438], [2.714455, 2.8215, 43.166184], [2.826122, 5.642952, 25.813744], [2.817383, 5.642952, 33.505596], [2.809546, 5.642952, 41.216921], [0.019851, 2.821452, 25.77303], [0.004117, 2.821452, 33.505596], [0.007241, 2.821452, 41.205071], [2.898236, 4.8e-05, 22.050381], [2.787955, 4.8e-05, 29.667564], [2.825617, 4.8e-05, 37.359281], [2.811657, 4.8e-05, 45.063721], [5.602785, 2.821548, 29.656099], [5.638883, 2.821548, 37.359281], [5.617638, 2.821548, 45.053582]]}}, "run_times": ["r²SCAN relaxation of a strained layer in the DFT code, 4 runs (20 atoms): 20 to 55 s each on 16 vCPUs (AMD EPYC, Intel Xeon).", "r²SCAN bands and permittivity of a strained layer in the DFT code, 2 runs (20 atoms): 50 to 62 s each on 16 vCPUs (AMD EPYC).", "r²SCAN, HSE06, dielectric-dependent hybrid and spin–orbit levels of a strained layer in the DFT code, 2 runs (20 atoms): 100 to 105 s each on 16 vCPUs (AMD EPYC).", "r²SCAN relaxation of the superlattice (120 atoms): 304 s on 16 vCPUs (AMD EPYC)."]}